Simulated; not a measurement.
{"formula": "Ga3AlO6", "space_group": "P-1", "property": "point defect", "of": {"defect": "O vacancy", "site": ["O", "2i", 0.2335, 0.3286, 0.3884]}, "method": {"name": "r²SCAN supercell at one k-point, searched from several starting structures in PBEsol, corrected for its size, and set against HSE06's band edges", "program": "VASP 6.6.1, with our DFT code for the band edges and the permittivity, and pydefect 0.10.1 for the correction", "known_error": "Seven anion vacancies' levels were 0.6 eV from measured ones on average; formation energies were 0.5 eV off for Schottky and Frenkel pairs, nearly all in halides, and a like calculation of neutral oxygen vacancies was 0.8 eV off."}, "notes": ["Charges from +2 to 0 were calculated, in a supercell of 100 atoms whose images lie 10.4 Å apart. There, at one mean-value k-point, away from Γ, VASP relaxed ten defect structures with PBEsol, and then, with r²SCAN, the best at each charge that the defect held. A relaxation stops, often at its first step in the second functional, once it is predicted to gain under 4 meV more in the first or 8 meV in the second, and that gain is counted. One that runs out of steps may have up to 50 meV left. The size correction (after Kumagai and Oba) uses a static permittivity of 9.2 to 11.9 by axis. Of three sites it is on the one that is lowest at a charge of +2, by 0.39 and 0.76 eV in PBEsol. Its other charges were started only there, and on another site its levels may differ. Of the six sites that O has, only three were calculated.", "The remaining notes are on the crystal's structure and ground state.", "The gap in r²SCAN is typically 20 to 30% too narrow, by our tests."], "caution": "Some of these results are doubtful; see the notes after them.", "structure": {"cell": {"a": 6.001, "b": 6.244, "c": 6.498, "alpha": 71.31, "beta": 62.51, "gamma": 76.06}, "sites": [["Ga", "2i", 0.0764, 0.3186, 0.1892], ["Ga", "2i", 0.1054, 0.1787, 0.7049], ["Ga", "2i", 0.401, 0.8149, 0.2957], ["Al", "2i", 0.4206, 0.6808, 0.8207], ["O", "2i", 0.0618, 0.6551, 0.0613], ["O", "2i", 0.1294, 0.9929, 0.248], ["O", "2i", 0.2335, 0.3286, 0.3884], ["O", "2i", 0.2851, 0.6709, 0.6145], ["O", "2i", 0.3706, 0.998, 0.7633], ["O", "2i", 0.4497, 0.352, 0.9365]], "relaxed_in": "r²SCAN", "starting_structure": "an ordered model of a disordered alloy, made by putting other elements into a structure from the Materials Project or the Crystallography Open Database and relaxing it with the learned potential PET-OMat"}, "values": {"host_band_gap_eV": 4.63, "stable_charges": [2, 0], "further_charges_may_be_stable": true, "transition_levels": [{"charges": "+2/0", "above_valence_band_eV": 2.79, "below_conduction_band_eV": 1.84}], "formation_energy_with_fermi_level_at_valence_band_top_eV": {"+2": -3.92, "+1": -0.91, "0": 1.66}, "formation_energy_with_fermi_level_in_mid_gap_eV": 0.71, "growth_for_these_energies": {"favours_the_defect": "most", "chemical_potentials_from_elements_at_0_K_eV": {"O": -3.36}, "in_equilibrium_with": ["solid Al₂O₃ from the Materials Project", "solid GaO from our own calculations"]}, "opposite_growth": {"chemical_potentials_from_elements_at_0_K_eV": {"O": -1.1}, "in_equilibrium_with": ["O₂ gas at 1000 K and 1 bar"], "adds_to_formation_energy_eV": 2.26}, "capture_of_a_carrier": {"charge_before": 0, "captures": "hole", "zero_phonon_line_eV": 2.57, "relaxation_energy_eV": 1.38, "mean_phonon_energy_meV": 46, "huang_rhys_factor": 30.4, "classical_barrier_to_nonradiative_capture_eV": 0.25, "emission_peak_if_radiative_eV": 1.18, "emission_width_at_300_K_eV": 0.7}}, "ground_state": {"method": "r²SCAN", "program": "our DFT code", "energy_above_hull_meV_per_atom": 3, "magnetic_order": "none"}, "notes_on_the_results": {"notes": ["Aligned by the mean electrostatic potential, HSE06's valence-band top lies 0.87 eV below r²SCAN's, and its conduction-band bottom 0.30 eV above r²SCAN's, whose gap is 3.46 eV with the supercell's settings. Unless it is said below, a deep level stays put while those edges move, so its depth changes by that edge's shift.", "The level (+2/0) takes more than one electron at once (negative U), and there the charge +1 lies 0.22 eV higher.", "At a charge of +2, one Ga atom nearby moves 1.2 Å away from the site, and then has 3 O at 1.83 Å. At a charge of 0, its 2 nearest Ga (at first 1.83 to 1.94 Å away) move about 0.25 Å inwards, and its nearest Al (at first 1.88 Å away) moves about 0.2 Å outwards.", "These energies put the crystal 3 meV per atom above its competing phases of other formulas, which is within the functional's error, so it is taken as level with them, which narrows the chemical potentials' range or fixes them.", "At a charge of 0 the defect can capture a hole from the valence-band top, which frees 2.57 eV. The atoms then move, by 4.0 amu^½ Å in mass-weighted distance, and give 1.38 eV to phonons, so the emission peaks at 1.18 eV. Of that relaxation, 0.35 eV is the correction for the cell's size, mostly for the ions' polarisation beyond it. The motion and its forces are only those within the cell. By the forces that set off that motion, the phonons' mean energy is 46 meV, and so the Huang–Rhys factor is 30. That makes the band 0.59 eV wide at half its height in the cold, and 0.70 eV at 300 K. The two states' parabolas cross 0.25 eV up, which is the classical barrier to capture without light. Any error in HSE06's gap passes into these energies. This capture is at the level (+1/0), 2.57 eV above the valence-band top and 2.06 eV below the conduction-band bottom. That isn't among the levels above, since the state at a charge of +1 misses being stable by 0.22 eV where it comes nearest. In that state, with one unpaired electron and 42% of the atoms' spin on one Ga, its 2 nearest Ga (at first 1.83 to 1.94 Å away) move by up to 0.2 Å outwards, and its nearest Al (at first 1.88 Å away) moves about 0.25 Å outwards. Stiff modes rule the phonons' mean energy, so the Huang–Rhys factor is a lower bound. The hole is taken from its band's edge, though by this method it first traps itself in this crystal, by 0.68 eV, which would lower the zero-phonon line by as much. In our tests in GaN, this method's emission peaks were 0.15 to 0.9 eV too low.", "No run was made at a negative charge, since the search stops where PBEsol shows no level of the defect's own for more electrons, so such a state isn't ruled out.", "A separate search, for the crystal's neutral vacancies, which our DFT code relaxed from a learned potential's guesses, found this defect lower, with a formation energy at the valence-band top of 0.94 eV at a charge of 0, though perhaps on another site. So a stable charge or a level may be missing or wrong here.", "O₂ is taken as no richer than at 1000 K and 1 bar, and all else is at 0 K. With the Fermi level less than 1.96 eV above the valence-band top its energy is below zero, so it would form until it had pushed the Fermi level back.", "Only the nearest neighbours are listed, so longer bonds may be left out. HSE06 often makes so wide a gap too narrow, by a few tenths of an eV or, in the widest, by over 2 eV, so levels may lie further from one edge or both than is given, and one just inside the true gap may be missed. The edges' error also passes into the formation energies of charged states, and of those with a shallow or localised carrier."]}, "run_times": {"this_property": ["Our DFT code, r²SCAN single point (20 atoms, 48 k-points): 13 s on 4 vCPUs (AMD EPYC).", "Our DFT code, HSE06 single point with band energies (20 atoms, 3×3×3 k-mesh, bands at 2 k-points): 47 s on 16 vCPUs (AMD EPYC).", "Our DFT code, r²SCAN single point with band energies (20 atoms, 100 k-points, bands at 4 k-points): 10 s on 16 vCPUs (AMD EPYC).", "Our DFT code, r²SCAN DFPT Γ-point phonons, permittivity and Born charges with their ground state (20 atoms, 48 k-points, further k-points of its own for the field's response): 53 s on 16 vCPUs (AMD EPYC).", "pydefect, finite-size charge corrections, 10 runs: 2 to 3 s each on 4 vCPUs (AMD EPYC), summing to 22 s.", "Its runs, timed or not, include those on the perfect crystal, and any on an element, but not those behind its hull of competing phases."]}}